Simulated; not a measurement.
{"material": "amorphous Sc₀.₈Ta₀.₂O₁.₇ on InAs", "family": "amorphous insulators on silicon, germanium and other cubic channels", "design": {"channel": "InAs", "host": "Sc", "guest": "Ta", "share": 0.2, "nitrogen": 0}, "what": "one periodic stack of amorphous Sc₀.₈Ta₀.₂O₁.₇ and InAs(001), with two interfaces", "formula": "In48Sc48Ta12As40O114", "method": "A stack is periodic, with two abrupt interfaces on InAs(001), and has no native oxide, interlayer, hydrogen or fixed charge. Both of the channel's faces end in In. The insulator has just enough extra anions to take the electrons of the faces' cut bonds. The insulator was melted and quenched between the faces by the learned potential PET-MAD, with every mass set to 25 u, under restraints that keep the channel whole, its back bonds free of anions, the anions apart and the film unpolarised. Then r²SCAN relaxed it for up to about eight steps at one k-point, with the channel's inner planes held, and lined up the two sides by the potentials at their atoms. The insulator's edges are medians over 5 cells of the glass alone, which PET-MAD quenched and r²SCAN relaxed. They are from PBE0 with 1/ε∞ of exact exchange, in one snapshot of PET-MAD's zero-point and 300 K vibrations. The channel's edges are HSE06's at r²SCAN's lattice, with the valence edge raised as spin–orbit coupling raises r²SCAN's. The code is our DFT code, but for the channel's lattice and spin–orbit shift and the glass's ε∞, which are VASP's.", "check_against_measurements": {"summary": "This method failed its check, against internal photoemission from one group on 12 channels and photoemission from seven groups on silicon. Between channels, a change in the insulator's conduction edge over the channel's valence edge was 0.68 eV off (root mean square), where 0.5 was allowed and predicting no change gives 0.70. A change of insulator was 0.69 eV off for electrons, against 0.64, and 0.87 for holes, against 0.92. Without silica, both were about twice as far off as predicting no change. Against internal photoemission, the conduction edges of insulators other than silica lay 0.5 eV too low on silicon, on average, and 0.5 eV too high on germanium. Barriers for holes were 0.7 eV too high on average, and Al₂O₃'s and HfO₂'s on silicon 0.9 to 2.3 eV too high. Nine of the alloy channels weren't compared, SiGe among them. The channel's gap, which the barrier for electrons subtracts, is unchecked, as are the density, the permittivity and the bonds.", "properties": {}}, "caveats": ["The potential feels no long-range field, and it sets where the ions near the interface end up, and so the interface's dipole. Melting eight pairs again in r²SCAN moved their mean barriers by up to 0.7 eV, and the standard errors leave that out.", "A stack has a gap if r²SCAN gives it over 0.3 eV at its one k-point. The others are averaged in, and the mean is unsound if they are the majority.", "By our own rule, a cell is partly crystallised if its cations' strongest Bragg peak is over half a perfect crystal's. Glassy ones have 0.15 to 0.4 of it, and some lie between.", "The hybrid's gaps of these glasses can miss those of real films by about 2 eV either way. Silica's is 9.9 eV against a measured 8.9 (Afanas'ev and Stesmans, 2000)."], "this_stack": {"electron_barrier_ev": 3.197, "hole_barrier_ev": 2.374, "r2scan_gap_at_one_k_point_ev": 1.273}, "mean_of_all_stacks": {"electron_barrier_ev": 3.266, "hole_barrier_ev": 2.305, "percent_with_a_gap": 100.0}, "partly_crystallised": false, "strongest_bragg_peak_of_the_cations": 0.231, "mean_atom_of_the_channel_faces": {"bonds_to_insulator_anions": 2.25, "bonds_to_insulator_cations": 0.312, "bonds_along_the_face": 0.0, "share_with_under_four_bonds": 0.0}, "largest_force_left_ev_angstrom": 0.227, "quench_ps": 13.8, "structure_from_learned_potential": {"lattice_angstrom": [[12.219, 0.0, 0.0], [0.0, 12.219, 0.0], [0.0, 0.0, 33.811]], "sites_fractional": [["In", 0.0035, 0.0147, 0.4489], ["In", 0.274, 0.2725, 0.4565], ["In", 0.9653, 0.4929, 0.4678], ["In", 0.2873, 0.7929, 0.4486], ["In", 0.5257, 0.0052, 0.4459], ["In", 0.7471, 0.258, 0.4364], ["In", 0.4515, 0.5199, 0.4593], ["In", 0.7986, 0.7915, 0.4559], ["As", 0.1197, 0.3837, 0.4161], ["As", 0.3801, 0.1306, 0.41], ["As", 0.1336, 0.8902, 0.4064], ["As", 0.37, 0.637, 0.4033], ["As", 0.6156, 0.4052, 0.4095], ["As", 0.8859, 0.1333, 0.401], ["As", 0.6503, 0.8762, 0.4049], ["As", 0.8866, 0.6329, 0.4116], ["In", 0.0147, 0.2638, 0.3614], ["In", 0.2579, 0.0101, 0.3606], ["In", 0.007, 0.7539, 0.3625], ["In", 0.244, 0.4973, 0.363], ["In", 0.5065, 0.2603, 0.3636], ["In", 0.758, 0.0067, 0.3586], ["In", 0.5102, 0.7559, 0.3615], ["In", 0.7552, 0.5099, 0.363], ["As", 0.125, 0.125, 0.3162], ["As", 0.375, 0.375, 0.3162], ["As", 0.125, 0.625, 0.3162], ["As", 0.375, 0.875, 0.3162], ["As", 0.625, 0.125, 0.3162], ["As", 0.875, 0.375, 0.3162], ["As", 0.625, 0.625, 0.3162], ["As", 0.875, 0.875, 0.3162], ["In", 0.0, 0.0, 0.271], ["In", 0.25, 0.25, 0.271], ["In", 0.0, 0.5, 0.271], ["In", 0.25, 0.75, 0.271], ["In", 0.5, 0.0, 0.271], ["In", 0.75, 0.25, 0.271], ["In", 0.5, 0.5, 0.271], ["In", 0.75, 0.75, 0.271], ["As", 0.125, 0.375, 0.2259], ["As", 0.375, 0.125, 0.2259], ["As", 0.125, 0.875, 0.2259], ["As", 0.375, 0.625, 0.2259], ["As", 0.625, 0.375, 0.2259], ["As", 0.875, 0.125, 0.2259], ["As", 0.625, 0.875, 0.2259], ["As", 0.875, 0.625, 0.2259], ["In", 0.0, 0.25, 0.1807], ["In", 0.25, 0.0, 0.1807], ["In", 0.0, 0.75, 0.1807], ["In", 0.25, 0.5, 0.1807], ["In", 0.5, 0.25, 0.1807], ["In", 0.75, 0.0, 0.1807], ["In", 0.5, 0.75, 0.1807], ["In", 0.75, 0.5, 0.1807], ["As", 0.125, 0.125, 0.1355], ["As", 0.375, 0.375, 0.1355], ["As", 0.125, 0.625, 0.1355], ["As", 0.375, 0.875, 0.1355], ["As", 0.625, 0.125, 0.1355], ["As", 0.875, 0.375, 0.1355], ["As", 0.625, 0.625, 0.1355], ["As", 0.875, 0.875, 0.1355], ["In", 0.0081, 0.0011, 0.0898], ["In", 0.2553, 0.2409, 0.0881], ["In", 0.0013, 0.4982, 0.0902], ["In", 0.2509, 0.7501, 0.089], ["In", 0.4969, 0.0044, 0.089], ["In", 0.7531, 0.2481, 0.09], ["In", 0.5053, 0.4986, 0.0886], ["In", 0.7494, 0.7449, 0.0907], ["As", 0.1248, 0.3675, 0.044], ["As", 0.3799, 0.123, 0.0362], ["As", 0.1445, 0.89, 0.0434], ["As", 0.378, 0.6275, 0.0414], ["As", 0.6474, 0.3866, 0.0445], ["As", 0.8898, 0.1311, 0.0451], ["As", 0.625, 0.8746, 0.0471], ["As", 0.8771, 0.6229, 0.0456], ["In", 0.9881, 0.2692, 0.9932], ["In", 0.2732, 0.9783, 0.9852], ["In", 0.9889, 0.7783, 0.0096], ["In", 0.2617, 0.4833, 0.0017], ["In", 0.5125, 0.2726, 0.0031], ["In", 0.7802, 0.978, 0.0091], ["In", 0.4894, 0.7749, 0.9989], ["In", 0.7922, 0.4919, 0.9911], ["Sc", 0.3688, 0.2865, 0.8242], ["Sc", 0.8793, 0.2675, 0.5332], ["O", 0.8866, 0.9823, 0.6063], ["O", 0.4404, 0.987, 0.6107], ["Ta", 0.0619, 0.587, 0.9354], ["O", 0.1319, 0.6423, 0.6524], ["Sc", 0.7716, 0.4914, 0.8423], ["O", 0.4456, 0.8434, 0.4625], ["O", 0.6378, 0.6879, 0.6919], ["O", 0.286, 0.164, 0.6593], ["O", 0.2009, 0.3214, 0.8399], ["Sc", 0.1826, 0.8056, 0.7673], ["Sc", 0.2185, 0.8958, 0.5474], ["Ta", 0.7368, 0.0406, 0.9126], ["O", 0.2742, 0.4199, 0.7358], ["O", 0.7123, 0.0748, 0.9646], ["O", 0.4016, 0.369, 0.4785], ["O", 0.6973, 0.5454, 0.5663], ["Ta", 0.5326, 0.5741, 0.5662], ["O", 0.298, 0.2414, 0.9156], ["O", 0.8895, 0.0303, 0.9059], ["O", 0.8856, 0.8781, 0.981], ["O", 0.0728, 0.6866, 0.8946], ["O", 0.7963, 0.8072, 0.837], ["Sc", 0.0732, 0.0155, 0.6277], ["O", 0.6474, 0.139, 0.4631], ["O", 0.435, 0.2722, 0.7064], ["O", 0.2785, 0.0576, 0.541], ["Sc", 0.4603, 0.6009, 0.6736], ["O", 0.4745, 0.006, 0.7805], ["O", 0.0367, 0.844, 0.6355], ["Sc", 0.7794, 0.7792, 0.7161], ["O", 0.2028, 0.8438, 0.7102], ["Ta", 0.4172, 0.3464, 0.9206], ["O", 0.4691, 0.2832, 0.8689], ["O", 0.0854, 0.9863, 0.5659], ["Ta", 0.4061, 0.9488, 0.8236], ["O", 0.5592, 0.5892, 0.6231], ["Ta", 0.9129, 0.7891, 0.802], ["O", 0.1232, 0.0961, 0.861], ["Ta", 0.4171, 0.0858, 0.6528], ["O", 0.5635, 0.118, 0.6811], ["O", 0.3834, 0.6131, 0.5769], ["Sc", 0.3226, 0.4161, 0.5306], ["Ta", 0.564, 0.2948, 0.6691], ["O", 0.9011, 0.6074, 0.8167], ["Sc", 0.7828, 0.4156, 0.705], ["O", 0.7096, 0.7666, 0.5073], ["O", 0.528, 0.4399, 0.6812], ["Ta", 0.8935, 0.8337, 0.6137], ["O", 0.6991, 0.1626, 0.8837], ["Sc", 0.1737, 0.3595, 0.9009], ["O", 0.9008, 0.9116, 0.4823], ["O", 0.223, 0.9618, 0.642], ["O", 0.0131, 0.5328, 0.7049], ["O", 0.3912, 0.8709, 0.5442], ["O", 0.8968, 0.3062, 0.6732], ["Sc", 0.2631, 0.2692, 0.7059], ["O", 0.5651, 0.9745, 0.5112], ["O", 0.0929, 0.6723, 0.9789], ["Sc", 0.1668, 0.1098, 0.7964], ["Sc", 0.2135, 0.0117, 0.7065], ["O", 0.0673, 0.4411, 0.6266], ["O", 0.4801, 0.5882, 0.7357], ["O", 0.2634, 0.1521, 0.7457], ["O", 0.7016, 0.636, 0.8774], ["O", 0.7793, 0.5701, 0.7328], ["O", 0.1632, 0.4704, 0.9507], ["O", 0.9006, 0.3741, 0.8472], ["O", 0.8019, 0.9394, 0.7079], ["Sc", 0.6381, 0.312, 0.8848], ["O", 0.1248, 0.9823, 0.762], ["O", 0.3992, 0.8807, 0.9619], ["O", 0.0557, 0.0478, 0.6869], ["O", 0.3894, 0.4554, 0.8066], ["O", 0.6754, 0.3586, 0.829], ["O", 0.8272, 0.1089, 0.5342], ["O", 0.835, 0.3549, 0.4803], ["Sc", 0.0718, 0.6121, 0.8427], ["Sc", 0.1414, 0.1581, 0.5426], ["Ta", 0.6327, 0.6024, 0.7515], ["O", 0.9162, 0.9305, 0.7845], ["O", 0.7526, 0.7587, 0.5994], ["O", 0.0394, 0.0936, 0.5021], ["O", 0.1037, 0.2914, 0.6874], ["O", 0.5208, 0.8523, 0.8394], ["Sc", 0.3856, 0.5552, 0.8586], ["Sc", 0.9375, 0.9795, 0.5378], ["O", 0.3605, 0.7254, 0.6477], ["O", 0.6413, 0.1316, 0.7584], ["Sc", 0.1811, 0.5464, 0.7016], ["O", 0.6269, 0.433, 0.75], ["O", 0.2085, 0.6402, 0.7485], ["Ta", 0.5987, 0.6042, 0.9159], ["O", 0.9114, 0.731, 0.7491], ["O", 0.9264, 0.8052, 0.5598], ["O", 0.6377, 0.9266, 0.903], ["O", 0.3229, 0.1069, 0.8274], ["Sc", 0.6481, 0.2886, 0.7789], ["O", 0.8622, 0.727, 0.6619], ["O", 0.546, 0.1565, 0.5499], ["O", 0.4809, 0.2703, 0.7795], ["O", 0.5452, 0.7307, 0.5614], ["Sc", 0.0363, 0.4648, 0.5625], ["O", 0.3817, 0.9664, 0.8823], ["Sc", 0.9078, 0.3894, 0.9091], ["Sc", 0.0385, 0.0922, 0.9104], ["Sc", 0.9755, 0.2638, 0.7294], ["O", 0.2294, 0.7572, 0.5839], ["O", 0.1813, 0.0383, 0.937], ["Sc", 0.5451, 0.813, 0.5098], ["O", 0.5197, 0.4717, 0.8996], ["O", 0.6576, 0.3401, 0.6248], ["O", 0.5626, 0.7369, 0.9449], ["O", 0.6383, 0.5868, 0.8073], ["O", 0.0751, 0.4905, 0.7928], ["O", 0.7512, 0.4265, 0.8973], ["Sc", 0.9684, 0.5858, 0.6507], ["Sc", 0.567, 0.2938, 0.5774], ["O", 0.8754, 0.1369, 0.7318], ["O", 0.6597, 0.5505, 0.962], ["O", 0.5491, 0.2792, 0.9412], ["O", 0.0601, 0.5641, 0.5131], ["Sc", 0.4511, 0.4164, 0.744], ["O", 0.2425, 0.274, 0.5186], ["O", 0.8325, 0.5658, 0.5037], ["Sc", 0.1993, 0.6401, 0.5274], ["O", 0.6755, 0.7533, 0.7655], ["O", 0.7994, 0.5094, 0.6536], ["Sc", 0.6693, 0.1002, 0.5178], ["O", 0.9077, 0.3287, 0.5923], ["O", 0.8588, 0.3486, 0.9679], ["O", 0.1988, 0.7922, 0.5018], ["Sc", 0.7104, 0.6492, 0.6415], ["Sc", 0.712, 0.4647, 0.5074], ["O", 0.884, 0.3866, 0.7513], ["Sc", 0.4921, 0.8496, 0.905], ["Sc", 0.9369, 0.5529, 0.7587], ["Sc", 0.7246, 0.0961, 0.7124], ["O", 0.0569, 0.2276, 0.7802], ["O", 0.0582, 0.4699, 0.8836], ["O", 0.6913, 0.2742, 0.702], ["O", 0.2399, 0.6019, 0.8364], ["O", 0.4743, 0.6782, 0.8819], ["O", 0.9141, 0.5661, 0.5888], ["O", 0.9174, 0.5411, 0.9411], ["O", 0.0653, 0.7624, 0.8115], ["O", 0.3003, 0.8602, 0.8025], ["Sc", 0.7854, 0.4313, 0.6004], ["O", 0.4715, 0.4204, 0.5623], ["O", 0.0768, 0.1843, 0.6067], ["Sc", 0.1991, 0.8038, 0.6534], ["O", 0.2016, 0.5012, 0.5675], ["O", 0.5633, 0.5554, 0.5065], ["O", 0.392, 0.0132, 0.7009], ["Sc", 0.475, 0.124, 0.7421], ["O", 0.3152, 0.518, 0.6641], ["Sc", 0.2727, 0.0901, 0.8879], ["Sc", 0.404, 0.7779, 0.5928], ["Sc", 0.2545, 0.5877, 0.6161], ["Ta", 0.0179, 0.3008, 0.6384], ["Sc", 0.9554, 0.9963, 0.7318], ["Sc", 0.6516, 0.7466, 0.8295], ["Sc", 0.24, 0.515, 0.7863], ["Sc", 0.4337, 0.0293, 0.5521], ["O", 0.3866, 0.3837, 0.976], ["O", 0.4779, 0.227, 0.6255], ["O", 0.0345, 0.2577, 0.9268], ["O", 0.3149, 0.4513, 0.8967], ["O", 0.7174, 0.3351, 0.5467], ["O", 0.027, 0.3273, 0.5304], ["Sc", 0.0415, 0.3495, 0.8203], ["O", 0.3116, 0.5597, 0.499], ["Sc", 0.8103, 0.6792, 0.5481]]}, "structure_after_r2scan": {"lattice_angstrom": [[12.219, 0.0, 0.0], [0.0, 12.219, 0.0], [0.0, 0.0, 33.811]], "sites_fractional": [["In", 0.9815, 0.0119, 0.4528], ["In", 0.2649, 0.2646, 0.4549], ["In", 0.9373, 0.489, 0.4686], ["In", 0.2753, 0.789, 0.4502], ["In", 0.5187, 0.003, 0.448], ["In", 0.7387, 0.251, 0.4372], ["In", 0.4318, 0.5152, 0.4608], ["In", 0.7798, 0.7832, 0.4577], ["As", 0.112, 0.3825, 0.4165], ["As", 0.3758, 0.126, 0.4098], ["As", 0.1236, 0.8938, 0.4095], ["As", 0.362, 0.6357, 0.404], ["As", 0.6099, 0.4021, 0.4109], ["As", 0.8792, 0.131, 0.4009], ["As", 0.6416, 0.8748, 0.4057], ["As", 0.8769, 0.6311, 0.4121], ["In", 0.0129, 0.2615, 0.362], ["In", 0.2524, 0.0056, 0.3616], ["In", 0.0044, 0.7523, 0.3641], ["In", 0.2392, 0.493, 0.3639], ["In", 0.5036, 0.2571, 0.3643], ["In", 0.7528, 0.0017, 0.3592], ["In", 0.5058, 0.7521, 0.3625], ["In", 0.7503, 0.5052, 0.3638], ["As", 0.125, 0.125, 0.3162], ["As", 0.375, 0.375, 0.3162], ["As", 0.125, 0.625, 0.3162], ["As", 0.375, 0.875, 0.3162], ["As", 0.625, 0.125, 0.3162], ["As", 0.875, 0.375, 0.3162], ["As", 0.625, 0.625, 0.3162], ["As", 0.875, 0.875, 0.3162], ["In", 0.0, 0.0, 0.271], ["In", 0.25, 0.25, 0.271], ["In", 0.0, 0.5, 0.271], ["In", 0.25, 0.75, 0.271], ["In", 0.5, 0.0, 0.271], ["In", 0.75, 0.25, 0.271], ["In", 0.5, 0.5, 0.271], ["In", 0.75, 0.75, 0.271], ["As", 0.125, 0.375, 0.2259], ["As", 0.375, 0.125, 0.2259], ["As", 0.125, 0.875, 0.2259], ["As", 0.375, 0.625, 0.2259], ["As", 0.625, 0.375, 0.2259], ["As", 0.875, 0.125, 0.2259], ["As", 0.625, 0.875, 0.2259], ["As", 0.875, 0.625, 0.2259], ["In", 0.0, 0.25, 0.1807], ["In", 0.25, 0.0, 0.1807], ["In", 0.0, 0.75, 0.1807], ["In", 0.25, 0.5, 0.1807], ["In", 0.5, 0.25, 0.1807], ["In", 0.75, 0.0, 0.1807], ["In", 0.5, 0.75, 0.1807], ["In", 0.75, 0.5, 0.1807], ["As", 0.125, 0.125, 0.1355], ["As", 0.375, 0.375, 0.1355], ["As", 0.125, 0.625, 0.1355], ["As", 0.375, 0.875, 0.1355], ["As", 0.625, 0.125, 0.1355], ["As", 0.875, 0.375, 0.1355], ["As", 0.625, 0.625, 0.1355], ["As", 0.875, 0.875, 0.1355], ["In", 0.0056, 0.0009, 0.0894], ["In", 0.254, 0.2401, 0.0878], ["In", 0.999, 0.4994, 0.0896], ["In", 0.2532, 0.7457, 0.0892], ["In", 0.4969, 0.0034, 0.0884], ["In", 0.7518, 0.2473, 0.0895], ["In", 0.503, 0.4985, 0.0884], ["In", 0.7481, 0.7453, 0.0905], ["As", 0.1124, 0.3577, 0.0446], ["As", 0.3705, 0.1142, 0.0363], ["As", 0.1384, 0.8806, 0.0446], ["As", 0.3699, 0.6177, 0.0403], ["As", 0.6378, 0.3794, 0.0441], ["As", 0.8803, 0.1223, 0.0434], ["As", 0.6211, 0.8694, 0.0458], ["As", 0.8675, 0.6173, 0.045], ["In", 0.9794, 0.2561, 0.9917], ["In", 0.2574, 0.9658, 0.9855], ["In", 0.986, 0.7673, 0.0092], ["In", 0.2443, 0.4736, 0.0012], ["In", 0.4983, 0.2659, 0.0033], ["In", 0.7767, 0.9663, 0.0054], ["In", 0.4793, 0.7689, 0.9997], ["In", 0.7777, 0.4802, 0.9913], ["Sc", 0.3376, 0.2646, 0.8268], ["Sc", 0.8758, 0.2376, 0.531], ["O", 0.859, 0.9662, 0.6081], ["O", 0.4143, 0.9765, 0.6104], ["Ta", 0.0411, 0.5678, 0.9363], ["O", 0.1076, 0.6222, 0.6518], ["Sc", 0.7443, 0.4654, 0.8433], ["O", 0.4329, 0.841, 0.4639], ["O", 0.6257, 0.6683, 0.6991], ["O", 0.2621, 0.1446, 0.6603], ["O", 0.1665, 0.2985, 0.8411], ["Sc", 0.1395, 0.7888, 0.7659], ["Sc", 0.193, 0.882, 0.5475], ["Ta", 0.7124, 0.0078, 0.9065], ["O", 0.2429, 0.4019, 0.7364], ["O", 0.6928, 0.0387, 0.959], ["O", 0.3894, 0.3609, 0.4784], ["O", 0.6719, 0.5181, 0.5674], ["Ta", 0.5102, 0.5638, 0.5673], ["O", 0.2724, 0.2216, 0.9155], ["O", 0.8647, 0.004, 0.8999], ["O", 0.8975, 0.8798, 0.9792], ["O", 0.0523, 0.6691, 0.8961], ["O", 0.7759, 0.7885, 0.8411], ["Sc", 0.0425, 0.9964, 0.6263], ["O", 0.6347, 0.1379, 0.4645], ["O", 0.411, 0.256, 0.7084], ["O", 0.2488, 0.0423, 0.54], ["Sc", 0.4333, 0.5835, 0.6755], ["O", 0.4438, 0.981, 0.7814], ["O", 0.0069, 0.824, 0.6354], ["Sc", 0.766, 0.7674, 0.7196], ["O", 0.1707, 0.8278, 0.7093], ["Ta", 0.3924, 0.3264, 0.9209], ["O", 0.4459, 0.2625, 0.8697], ["O", 0.0555, 0.9671, 0.5642], ["Ta", 0.3725, 0.9224, 0.8235], ["O", 0.5358, 0.5813, 0.6249], ["Ta", 0.8702, 0.7485, 0.8003], ["O", 0.0973, 0.0672, 0.8618], ["Ta", 0.397, 0.0734, 0.6529], ["O", 0.5422, 0.1047, 0.6802], ["O", 0.3601, 0.6045, 0.5761], ["Sc", 0.3013, 0.4024, 0.5299], ["Ta", 0.5407, 0.2827, 0.6715], ["O", 0.8655, 0.5812, 0.8165], ["Sc", 0.7784, 0.3843, 0.7037], ["O", 0.6889, 0.7588, 0.5087], ["O", 0.5047, 0.427, 0.6825], ["Ta", 0.861, 0.8169, 0.6162], ["O", 0.6685, 0.1333, 0.8812], ["Sc", 0.1465, 0.3381, 0.9008], ["O", 0.885, 0.9004, 0.4838], ["O", 0.1905, 0.9435, 0.6416], ["O", 0.9866, 0.5034, 0.7027], ["O", 0.3698, 0.8592, 0.5445], ["O", 0.8758, 0.272, 0.6716], ["Sc", 0.2395, 0.249, 0.7066], ["O", 0.5465, 0.9773, 0.5131], ["O", 0.0824, 0.6501, 0.9801], ["Sc", 0.1404, 0.0794, 0.7965], ["Sc", 0.1864, 0.9937, 0.7039], ["O", 0.0435, 0.4206, 0.6258], ["O", 0.4557, 0.5729, 0.7371], ["O", 0.2377, 0.1258, 0.7451], ["O", 0.6739, 0.6146, 0.8793], ["O", 0.7517, 0.5217, 0.7377], ["O", 0.1422, 0.4495, 0.9515], ["O", 0.8778, 0.3545, 0.8482], ["O", 0.7751, 0.9242, 0.7002], ["Sc", 0.6134, 0.2849, 0.886], ["O", 0.0828, 0.9599, 0.7608], ["O", 0.383, 0.8686, 0.9626], ["O", 0.0278, 0.0392, 0.6857], ["O", 0.3564, 0.4345, 0.8073], ["O", 0.6512, 0.333, 0.8301], ["O", 0.7948, 0.0912, 0.5382], ["O", 0.8277, 0.3404, 0.4836], ["Sc", 0.0451, 0.5948, 0.8445], ["Sc", 0.1184, 0.1529, 0.5425], ["Ta", 0.6104, 0.5758, 0.7541], ["O", 0.8613, 0.8777, 0.7711], ["O", 0.7238, 0.7351, 0.6027], ["O", 0.9933, 0.102, 0.5063], ["O", 0.0837, 0.2731, 0.6858], ["O", 0.4807, 0.8174, 0.8374], ["Sc", 0.3577, 0.5365, 0.8585], ["Sc", 0.903, 0.9634, 0.5406], ["O", 0.3333, 0.7079, 0.6476], ["O", 0.6083, 0.1092, 0.7579], ["Sc", 0.1535, 0.5237, 0.7009], ["O", 0.5819, 0.4131, 0.757], ["O", 0.1723, 0.6213, 0.7479], ["Ta", 0.5732, 0.5842, 0.9182], ["O", 0.8944, 0.6856, 0.7458], ["O", 0.892, 0.789, 0.562], ["O", 0.6132, 0.8932, 0.8957], ["O", 0.2951, 0.0873, 0.8282], ["Sc", 0.6118, 0.2645, 0.7801], ["O", 0.8388, 0.7071, 0.6637], ["O", 0.5024, 0.1544, 0.5512], ["O", 0.4453, 0.2455, 0.7818], ["O", 0.5242, 0.7193, 0.5619], ["Sc", 0.0163, 0.4478, 0.5632], ["O", 0.354, 0.9427, 0.882], ["Sc", 0.8845, 0.3717, 0.9103], ["Sc", 0.0131, 0.0627, 0.9108], ["Sc", 0.9608, 0.2265, 0.7275], ["O", 0.2048, 0.7446, 0.5843], ["O", 0.1594, 0.019, 0.9381], ["Sc", 0.5258, 0.8141, 0.5123], ["O", 0.4954, 0.4504, 0.9026], ["O", 0.6363, 0.3224, 0.6268], ["O", 0.5442, 0.7219, 0.9459], ["O", 0.6019, 0.5707, 0.8101], ["O", 0.0481, 0.4712, 0.7954], ["O", 0.7269, 0.4025, 0.8988], ["Sc", 0.945, 0.5678, 0.6501], ["Sc", 0.5361, 0.2856, 0.5798], ["O", 0.8464, 0.1125, 0.7337], ["O", 0.6388, 0.5349, 0.9643], ["O", 0.5245, 0.2558, 0.9417], ["O", 0.0365, 0.5469, 0.5141], ["Sc", 0.4186, 0.3997, 0.7478], ["O", 0.2293, 0.2582, 0.5163], ["O", 0.8023, 0.5515, 0.5044], ["Sc", 0.1773, 0.6259, 0.5274], ["O", 0.6845, 0.7222, 0.7718], ["O", 0.7802, 0.4877, 0.6547], ["Sc", 0.6411, 0.1192, 0.5218], ["O", 0.8839, 0.3083, 0.5907], ["O", 0.8444, 0.3336, 0.9696], ["O", 0.1812, 0.7775, 0.5018], ["Sc", 0.6882, 0.6283, 0.647], ["Sc", 0.6862, 0.4427, 0.509], ["O", 0.8791, 0.3527, 0.7504], ["Sc", 0.4631, 0.8249, 0.9049], ["Sc", 0.916, 0.5229, 0.7581], ["Sc", 0.6964, 0.0793, 0.7119], ["O", 0.0356, 0.1974, 0.7799], ["O", 0.0313, 0.4548, 0.887], ["O", 0.666, 0.2618, 0.7066], ["O", 0.2125, 0.5858, 0.837], ["O", 0.443, 0.6549, 0.8873], ["O", 0.8891, 0.5458, 0.5893], ["O", 0.895, 0.5278, 0.9435], ["O", 0.0242, 0.7402, 0.8116], ["O", 0.2553, 0.8492, 0.802], ["Sc", 0.7644, 0.4111, 0.6015], ["O", 0.443, 0.4124, 0.5648], ["O", 0.0564, 0.1638, 0.6057], ["Sc", 0.1702, 0.7847, 0.6523], ["O", 0.1813, 0.4875, 0.5674], ["O", 0.5425, 0.5402, 0.5086], ["O", 0.3692, 0.9952, 0.6997], ["Sc", 0.4418, 0.101, 0.7439], ["O", 0.292, 0.5005, 0.6646], ["Sc", 0.2469, 0.0683, 0.8885], ["Sc", 0.3804, 0.7661, 0.5931], ["Sc", 0.2353, 0.5725, 0.6163], ["Ta", 0.9972, 0.2791, 0.6369], ["Sc", 0.9249, 0.974, 0.7282], ["Sc", 0.629, 0.7283, 0.8333], ["Sc", 0.2087, 0.4998, 0.7864], ["Sc", 0.4053, 0.0207, 0.5512], ["O", 0.3675, 0.3698, 0.9762], ["O", 0.4504, 0.2198, 0.6283], ["O", 0.0122, 0.2339, 0.9266], ["O", 0.2897, 0.4275, 0.8948], ["O", 0.6804, 0.3003, 0.5431], ["O", 0.0236, 0.3026, 0.5363], ["Sc", 0.0115, 0.3229, 0.8178], ["O", 0.2886, 0.546, 0.4985], ["Sc", 0.7799, 0.6625, 0.5494]]}, "definitions": "The barrier for holes is the channel's valence edge less the insulator's, and that for electrons is the insulator's conduction edge less the channel's. By our own rule, the glass's valence edge passes over one filled level for every 20 anions, which in oxides usually puts it 0.2 to 0.7 eV under the highest, and with nitrogen can put it further. Its conduction edge passes over up to as many empty levels that are spread over fewer than ten atoms.", "run_times": ["r²SCAN and HSE06 on the channel's crystal in our DFT code (8 atoms): 52 s on 16 vCPUs (AMD EPYC).", "melt, quench and vibrations of the glass with PET-MAD, 5 runs (108 atoms): 968 to 1,028 s each on 4 vCPUs (Intel Xeon).", "r²SCAN relaxation of the glass in our DFT code, 5 runs (108 atoms): 245 to 744 s each on 16 vCPUs (AMD EPYC).", "levels of the glass in our DFT code, once with HSE06 and twice with dielectric-dependent PBE0, 5 runs (108 atoms): 273 to 630 s each on 16 vCPUs (AMD EPYC, Intel Xeon).", "melt and quench of the insulator on the channel with PET-MAD, 10 runs (262 atoms): 671 to 1,793 s each on 16 vCPUs (AMD EPYC, Intel Xeon).", "r²SCAN relaxation of the stack in our DFT code, 10 runs (262 atoms): 370 to 686 s each on 16 vCPUs (AMD EPYC, Intel Xeon).", "melt, quench and vibrations of the glass with PET-MAD, with no result as it passed its time limit: 14,404 s on 4 vCPUs (Intel Xeon)."]}